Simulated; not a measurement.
{"formula": "AlP3O9", "space_group": "Cc", "property": "Bader charges", "method": {"name": "r²SCAN, with Bader's analysis of the density", "program": "our DFT code", "known_error": "In our tests on over 100 crystals, our DFT code's and VASP's mean charges of an element differed by 0.01 e in the median, and by about 0.3 e at most, in perchlorates, where our DFT code's match a calculation with all the electrons."}, "notes": ["A Bader charge is not an oxidation state: in a salt it's usually smaller, and in an alloy it also counts how the atoms share the space.", "Our own script averages the atoms' charges, and gives any maximum of the density on a bond between two like atoms of a non-metal or metalloid to those atoms.", "The remaining notes are on the crystal's structure and ground state.", "The gap in r²SCAN is typically 20 to 30% too narrow, by our tests."], "structure": {"cell": {"a": 12.892, "b": 18.735, "c": 9.248, "beta": 126.73}, "sites": [["Al", "4a", 0, 0.0795, 0], ["Al", "4a", 0.0022, 0.4117, 0.004], ["Al", "4a", 0.4812, 0.2552, 0.9687], ["P", "4a", 0.1234, 0.196, 0.3023], ["P", "4a", 0.1254, 0.1359, 0.8094], ["P", "4a", 0.1415, 0.4723, 0.8372], ["P", "4a", 0.2259, 0.3509, 0.7123], ["P", "4a", 0.2511, 0.318, 0.2539], ["P", "4a", 0.2647, 0.0157, 0.7721], ["P", "4a", 0.3521, 0.1371, 0.6578], ["P", "4a", 0.3562, 0.1988, 0.1568], ["P", "4a", 0.3694, 0.4686, 0.6824], ["O", "4a", 0.0119, 0.2121, 0.3057], ["O", "4a", 0.0243, 0.1094, 0.8266], ["O", "4a", 0.045, 0.4638, 0.8745], ["O", "4a", 0.0826, 0.171, 0.6379], ["O", "4a", 0.0917, 0.162, 0.1346], ["O", "4a", 0.1198, 0.4694, 0.2133], ["O", "4a", 0.1276, 0.3034, 0.5641], ["O", "4a", 0.1321, 0.3438, 0.0798], ["O", "4a", 0.1523, 0.0234, 0.1179], ["O", "4a", 0.1517, 0.3984, 0.7646], ["O", "4a", 0.213, 0.264, 0.3488], ["O", "4a", 0.2174, 0.1454, 0.467], ["O", "4a", 0.2179, 0.1889, 0.9703], ["O", "4a", 0.2223, 0.0728, 0.8537], ["O", "4a", 0.2699, 0.4048, 0.6249], ["O", "4a", 0.2819, 0.4764, 0.0237], ["O", "4a", 0.3321, 0.0593, 0.7029], ["O", "4a", 0.3347, 0.2731, 0.2146], ["O", "4a", 0.3406, 0.3182, 0.8782], ["O", "4a", 0.3416, 0.3714, 0.3898], ["O", "4a", 0.3652, 0.1879, 0.7912], ["O", "4a", 0.3684, 0.0256, 0.4318], ["O", "4a", 0.383, 0.1433, 0.2895], ["O", "4a", 0.4063, 0.4992, 0.8558], ["O", "4a", 0.4558, 0.2111, 0.1267], ["O", "4a", 0.4583, 0.1373, 0.6376], ["O", "4a", 0.4784, 0.4473, 0.6771]], "relaxed_in": "r²SCAN", "starting_structure": "a measured one from the Crystallography Open Database"}, "values": {"mean_charges_e": {"Al": 2.64, "P": 3.92, "O": -1.6}, "mean_basin_volumes_Å3": {"Al": 3.2, "P": 2.8, "O": 15.2}}, "ground_state": {"method": "r²SCAN", "program": "our DFT code", "energy_above_hull_meV_per_atom": 0, "magnetic_order": "none"}, "run_times": {"this_property": ["Our DFT code, r²SCAN single point with Bader charges (78 atoms, 48 k-points): 92 s on 16 vCPUs (AMD EPYC)."]}}